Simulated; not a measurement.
{"subject": "A step of wet etching: the Si–N bond of Si(NH₂)₃–NH₂, attacked in water by HF, with 4 further water molecules", "context": "The cluster is a free molecule that stands for one site of silicon nitride, with no lattice to hold it. The etchant is met in dilute HF. Clusters and etchants are crossed systematically, so this needn't be a workable etch, and one step's rate isn't a film's etch rate.", "cluster_smiles": "N[Si:1](N)(N)[NH2:2]", "etchant_smiles": "[FH:3]", "numbered_atoms": "1 is the centre, 2 leaves it, and 3 or an atom like it attacks. Protons on N, O, S and halogens are free to move, so the names are of the starting forms.", "total_charge": 0, "method": {"search": "A learned potential (OrbMol-v2), with a correction for the solvent that we fitted to DFT, searched at random for the complexes, intermediates and saddles, with protons passing directly or by way of the other molecules. It kept only paths on which the named etchant breaks the named bond, though a water may bind the centre too, and which leave the cluster's other bonds whole. So an attack by another of the molecules, on another bond or on a capping group may be faster. Most of that search ran on a quicker network that we taught to copy the potential, which then refined the lowest. All structures are closed shells, so no path by way of radicals, or of the solid's own electrons and holes, was searched.", "structures_and_vibrations": "B3LYP-D4 in PySCF, in a C-PCM continuum of water with SMD's radii (but at least 2 Å for metals), then converged the lowest candidates, followed each saddle downhill to both its ends by relaxations in short steps, and gave the vibrations, by differences of its forces. Its basis is def2-SVP on H to F, and def2-TZVP on heavier atoms without the main groups' f functions, with diffuse functions on N, chalcogens and halogens. Every structure, vibration and energy here is from DFT or beyond. ", "energies": "Final energies are single points by PySCF, in the def2-TZVPD basis with density fitting, in SMD's continuum of water at 25 °C, with SMD18's radii for Br and I and at least 2 Å for each metal. Elements past Kr have def2's scalar-relativistic core potentials, and there is no other relativity, no spin–orbit coupling and no counterpoise correction. The second continuum is C-PCM, with 1.2 times the van der Waals radii (1.32 Å for H, and at least 2.4 Å for metals) and no surface tensions. The values in a vacuum are on the same structures. There most ions with two or more negative charges don't bind their last electrons, which only the basis holds in. CCSD(T) is a composite estimate of its basis limit in a vacuum, with ωB97M-V's solvation energy added: Hartree–Fock in quadruple zeta, MP2's correlation extrapolated from triple and quadruple zeta (both by PySCF), and Psi4's DLPNO-CCSD(T) less its local MP2 in triple zeta, with its normal cut-offs, but for a tight one on pairs and looser ones on triples. The bases are jun-cc-pV(n+d)Z for H, B to F and Al to Cl, cc-pwCVnZ for the d block, and aug-cc-pwCVnZ less its highest diffuse shell for the heavier p block, with core potentials from Cu on. The d block's outer cores and the heavier p block's d shells are correlated, and other cores are frozen. On 14 small reactions of ours, the local approximation was 0.014 eV (0.6% of their mean size) from canonical CCSD(T) on average, and at most 0.04 eV (3%), and bound every complex a little too weakly.", "charges_and_bond_orders": "Charges, Wiberg's bond orders (both in intrinsic atomic orbitals) and frontier levels are ωB97M-V's in SMD. Atoms are numbered by their lines in that point's own structure, and angles are in degrees.", "free_energies": "A free energy adds to each method's energy the zero-point and thermal terms of a rigid rotor and harmonic oscillator, with Grimme's free-rotor entropy for soft modes, at 1 mol/L. Each state is the lowest arrangement that was found for it, with no symmetry number or entropy of conformers, so values are for one bond. Changes of conformer and of hydrogen bonds, the moves of protons away from an intermediate's centre or within the reactants' and products' complexes, and a metal's uptake of water are all taken to be fast.", "barriers_and_rates": "The barrier is the largest rise in free energy along the path, from the separate reactants, their complex, or any intermediate that is reached before that rise's top. B3LYP-D4, with estimated thermal terms, judges which minima off the path are so reached. But where such a minimum seemed deep enough to raise the barrier, and its way in lay within about 30 kJ/mol of that top, ωB97M-V at 25 °C settles it for all methods. Every method's barrier is along the path that is lowest by ωB97M-V, which needn't be its own lowest. Rates are Eyring's, with no tunnelling or recrossing. The continuum is that of pure water at 25 °C at every temperature, which is a rough stand-in for a hot or concentrated bath, and its own entropy is counted in the energy. Bringing molecules together costs a gas's entropy here, so a barrier from the separate reactants probably grows too fast with temperature, by roughly 15 kJ/mol in 100 K, and these rates give no reliable activation energy."}, "known_errors": "These calculations missed their check against measurements, in every method. On 31 measured rates of molecules in water, ωB97M-V's barriers are 13 kJ/mol (17%) off on average, which is over a hundredfold in rate. It orders 49 of 53 clearly different pairs of molecules' rates rightly, but its differences are about as far off as the measured ones are large. Against 19 etch rates of Si, Ge and their compounds, each taken as one site's barrier, it's 27 kJ/mol (30%) off, and orders only 16 of 21 clear pairs rightly, so it doesn't predict selectivities. Its 22 activation energies are 30 kJ/mol (51%) too low on average. No molecule tested an oxidation, fluoride's attack on Si, or any bond of Si or Ge but Si–O, and nothing tested HfO₂, ZrO₂, a low-k film or any III–V compound but AlN. For Si–N bonds, ωB97M-V's barriers are 38 kJ/mol (40%) too low on average against six etch rates of silicon nitride, and they wrongly make it faster than silica in dilute HF. In our own tests, three new searches in place of the one, with an earlier and less thorough way of following them up, moved 102 barriers by 4 kJ/mol (6%) on average, 13 of them by over 10, and by at most 26. Converging and vibrating the structures again in a triple-zeta basis on every atom moved 21 smaller cases' barriers by 1.2 kJ/mol (1.4%) on average, and by at most 4. The forces leave out the grid's response. Adding it, on a finer grid, moved 34 structures' free energies by 0.3 kJ/mol on average (0.4% of a typical barrier), and by at most 3.", "separate_reactants": {"about": "The zero of every level is the cluster alone at 1 mol/L, and the etchant together with its waters at 1 mol/L, each in the continuum.", "cluster": {"centre": "Si2", "centre's_charge": 1.73, "centre's_neighbours": [{"atoms": "Si2–N5", "group": "NH₂, which leaves", "length_ang": 1.724, "bond_order": 0.8, "charge": -1.06, "hydrogen_bonds_accepted": 0}, {"atoms": "Si2–N1", "group": "NH₂", "length_ang": 1.724, "bond_order": 0.8, "charge": -1.06, "hydrogen_bonds_accepted": 0, "angle_from_the_leaving_atom": 103}, {"atoms": "Si2–N3", "group": "NH₂", "length_ang": 1.724, "bond_order": 0.8, "charge": -1.06, "hydrogen_bonds_accepted": 0, "angle_from_the_leaving_atom": 103}, {"atoms": "Si2–N4", "group": "NH₂", "length_ang": 1.724, "bond_order": 0.8, "charge": -1.06, "hydrogen_bonds_accepted": 0, "angle_from_the_leaving_atom": 123}], "highest_filled_eV": -9.204, "lowest_empty_eV": 0.841}, "etchant_with_its_waters": {"molecules": "HF + 4 H₂O", "highest_filled_eV": -11.544, "imaginary_modes_counted_as_real_per_cm": ["13i"]}}, "mechanism": "associative: the centre takes a new group, and the bond breaks afterwards", "lowest_path_found": [{"point": "the reactants' complex", "molecules": "SiH₉N₄⁺ + F⁻ + 4 H₂O", "free_energy_at_25_C_kJ_per_mol": {"ωB97M-V": -2.4, "PBE0-D3(BJ)": -11.5, "r²SCAN-D4": -11.3, "LC-ωPBE-D3(BJ)": -8.1, "CCSD(T)": 3.4, "ωB97M-V in C-PCM": 10.7}, "energy_without_thermal_terms_by_ωB97M-V_kJ_per_mol": -70.8, "centre": "Si2", "centre's_charge": 1.79, "centre's_neighbours": [{"atoms": "Si2–N5", "group": "NH₃, which leaves", "length_ang": 1.827, "bond_order": 0.57, "charge": -0.82, "hydrogen_bonds_accepted": 0}, {"atoms": "Si2–N1", "group": "NH₂", "length_ang": 1.71, "bond_order": 0.82, "charge": -1.02, "hydrogen_bonds_accepted": 1, "angle_from_the_leaving_atom": 104}, {"atoms": "Si2–N3", "group": "NH₂", "length_ang": 1.69, "bond_order": 0.88, "charge": -1.05, "hydrogen_bonds_accepted": 0, "angle_from_the_leaving_atom": 112}, {"atoms": "Si2–N4", "group": "NH₂", "length_ang": 1.712, "bond_order": 0.82, "charge": -1.03, "hydrogen_bonds_accepted": 1, "angle_from_the_leaving_atom": 102}]}, {"point": "saddle 1", "what": "Between the two ends of its descents, Si2–F6 forms.", "unstable_mode_per_cm": "151i", "that_mode_mostly_changes": ["Si2–F6"], "free_energy_at_25_C_kJ_per_mol": {"ωB97M-V": 12.0, "PBE0-D3(BJ)": 14.4, "r²SCAN-D4": 7.0, "LC-ωPBE-D3(BJ)": 13.6, "CCSD(T)": 18.2, "ωB97M-V in C-PCM": 23.1}, "energy_without_thermal_terms_by_ωB97M-V_kJ_per_mol": -58.9, "centre": "Si2", "centre's_charge": 1.75, "centre's_neighbours": [{"atoms": "Si2–N5", "group": "NH₃, which leaves", "length_ang": 1.864, "bond_order": 0.53, "charge": -0.78, "hydrogen_bonds_accepted": 0}, {"atoms": "Si2–N1", "group": "NH₂", "length_ang": 1.732, "bond_order": 0.79, "charge": -1.06, "hydrogen_bonds_accepted": 0, "angle_from_the_leaving_atom": 103}, {"atoms": "Si2–N3", "group": "NH₂", "length_ang": 1.701, "bond_order": 0.87, "charge": -1.03, "hydrogen_bonds_accepted": 0, "angle_from_the_leaving_atom": 109}, {"atoms": "Si2–N4", "group": "NH₂", "length_ang": 1.731, "bond_order": 0.79, "charge": -1.0, "hydrogen_bonds_accepted": 1, "angle_from_the_leaving_atom": 109}, {"atoms": "Si2–F6", "group": "F", "length_ang": 2.293, "bond_order": 0.17, "charge": -0.68, "hydrogen_bonds_accepted": 2, "angle_from_the_leaving_atom": 76}]}, {"point": "intermediate 1", "what": "an adduct", "molecules": "SiH₉N₄F + 4 H₂O", "free_energy_at_25_C_kJ_per_mol": {"ωB97M-V": -46.4, "PBE0-D3(BJ)": -49.5, "r²SCAN-D4": -54.3, "LC-ωPBE-D3(BJ)": -48.3, "CCSD(T)": -46.8, "ωB97M-V in C-PCM": -34.9}, "energy_without_thermal_terms_by_ωB97M-V_kJ_per_mol": -122.3, "note": "It's the same molecule as intermediate 2, but for its conformer and any protons away from the centre, with a like group named as the one that leaves. So no saddle need be crossed between them.", "centre": "Si2", "centre's_charge": 1.78, "centre's_neighbours": [{"atoms": "Si2–N5", "group": "NH₃, which leaves", "length_ang": 2.011, "bond_order": 0.41, "charge": -0.78, "hydrogen_bonds_accepted": 0}, {"atoms": "Si2–N1", "group": "NH₂", "length_ang": 1.754, "bond_order": 0.74, "charge": -1.0, "hydrogen_bonds_accepted": 1, "angle_from_the_leaving_atom": 88}, {"atoms": "Si2–N3", "group": "NH₂", "length_ang": 1.754, "bond_order": 0.74, "charge": -1.01, "hydrogen_bonds_accepted": 1, "angle_from_the_leaving_atom": 89}, {"atoms": "Si2–N4", "group": "NH₂", "length_ang": 1.759, "bond_order": 0.73, "charge": -1.0, "hydrogen_bonds_accepted": 1, "angle_from_the_leaving_atom": 88}, {"atoms": "Si2–F6", "group": "F", "length_ang": 1.717, "bond_order": 0.48, "charge": -0.66, "hydrogen_bonds_accepted": 0, "angle_from_the_leaving_atom": 179}], "imaginary_modes_counted_as_real_per_cm": ["43i"]}, {"point": "saddle 2", "what": "Between the two ends of its descents, Si2–N5 breaks.", "unstable_mode_per_cm": "69i", "that_mode_mostly_changes": ["Si2–N5"], "free_energy_at_25_C_kJ_per_mol": {"ωB97M-V": -28.5, "PBE0-D3(BJ)": -25.6, "r²SCAN-D4": -31.0, "LC-ωPBE-D3(BJ)": -24.7, "CCSD(T)": -28.3, "ωB97M-V in C-PCM": -16.2}, "energy_without_thermal_terms_by_ωB97M-V_kJ_per_mol": -88.5, "centre": "Si2", "centre's_charge": 1.83, "centre's_neighbours": [{"atoms": "Si2–N5", "group": "NH₃, which leaves", "length_ang": 2.707, "bond_order": 0.13, "charge": -0.84, "hydrogen_bonds_accepted": 0}, {"atoms": "Si2–N1", "group": "NH₂", "length_ang": 1.725, "bond_order": 0.79, "charge": -1.01, "hydrogen_bonds_accepted": 1, "angle_from_the_leaving_atom": 80}, {"atoms": "Si2–N3", "group": "NH₂", "length_ang": 1.722, "bond_order": 0.8, "charge": -1.01, "hydrogen_bonds_accepted": 1, "angle_from_the_leaving_atom": 80}, {"atoms": "Si2–N4", "group": "NH₂", "length_ang": 1.728, "bond_order": 0.77, "charge": -1.01, "hydrogen_bonds_accepted": 1, "angle_from_the_leaving_atom": 82}, {"atoms": "Si2–F6", "group": "F", "length_ang": 1.652, "bond_order": 0.56, "charge": -0.62, "hydrogen_bonds_accepted": 0, "angle_from_the_leaving_atom": 175}]}, {"point": "the products' complex", "molecules": "SiH₈N₃OF + NH₃ + 3 H₂O", "free_energy_at_25_C_kJ_per_mol": {"ωB97M-V": -96.6, "PBE0-D3(BJ)": -95.0, "r²SCAN-D4": -105.4, "LC-ωPBE-D3(BJ)": -96.7, "CCSD(T)": -97.1, "ωB97M-V in C-PCM": -85.9}, "energy_without_thermal_terms_by_ωB97M-V_kJ_per_mol": -166.7, "centre": "Si2", "centre's_charge": 1.81, "centre's_neighbours": [{"atoms": "Si2–N5", "group": "NH₃, which leaves", "length_ang": 3.859, "bond_order": 0, "charge": -0.83, "hydrogen_bonds_accepted": 1}, {"atoms": "Si2–N1", "group": "NH₂", "length_ang": 1.748, "bond_order": 0.74, "charge": -1.01, "hydrogen_bonds_accepted": 1}, {"atoms": "Si2–N3", "group": "NH₃", "length_ang": 2.021, "bond_order": 0.39, "charge": -0.77, "hydrogen_bonds_accepted": 0}, {"atoms": "Si2–N4", "group": "NH₂", "length_ang": 1.754, "bond_order": 0.73, "charge": -1.01, "hydrogen_bonds_accepted": 1}, {"atoms": "Si2–F6", "group": "F", "length_ang": 1.71, "bond_order": 0.5, "charge": -0.65, "hydrogen_bonds_accepted": 0}, {"atoms": "Si2–O8", "group": "OH", "length_ang": 1.666, "bond_order": 0.72, "charge": -0.92, "hydrogen_bonds_accepted": 1}]}], "barrier": {"at_25_C_kJ_per_mol": {"ωB97M-V": 18.0, "PBE0-D3(BJ)": 25.9, "r²SCAN-D4": 23.2, "LC-ωPBE-D3(BJ)": 23.6, "CCSD(T)": 18.5, "ωB97M-V in C-PCM": 23.1}, "range_over_the_methods_kJ_per_mol": 7.9, "that_range_as_percent_of_ωB97M-V's_barrier": 44, "by_ωB97M-V_it_runs": "from intermediate 1 to saddle 2", "its_parts_by_ωB97M-V_kJ_per_mol": {"energy_in_a_vacuum": 66.4, "the_continuum": -32.6, "zero_point_energy": -10.8, "thermal_enthalpy": 3.6, "minus_T_times_entropy": -8.6}, "the_same_rise_by_the_structures'_B3LYP-D4_kJ_per_mol": 14.0}, "rates": [{"celsius": 25, "barrier_by_ωB97M-V_kJ_per_mol": 18.0, "log10_of_the_rate_per_second_with_1_mol_per_L_of_etchant": {"ωB97M-V": 9.6, "PBE0-D3(BJ)": 8.3, "r²SCAN-D4": 8.7, "LC-ωPBE-D3(BJ)": 8.7, "CCSD(T)": 9.6, "ωB97M-V in C-PCM": 8.7}}, {"celsius": 80, "barrier_by_ωB97M-V_kJ_per_mol": 22.3, "log10_of_the_rate_per_second_with_1_mol_per_L_of_etchant": {"ωB97M-V": 9.6, "PBE0-D3(BJ)": 9.0, "r²SCAN-D4": 9.6, "LC-ωPBE-D3(BJ)": 9.3, "CCSD(T)": 8.6, "ωB97M-V in C-PCM": 7.9}}], "another_path": {"mechanism": "associative: the centre takes a new group, and the bond breaks afterwards", "points": ["the reactants' complex", {"point": "saddle 3", "what": "Between the two ends of its descents, Si2–F6 forms.", "unstable_mode_per_cm": "161i", "that_mode_mostly_changes": ["Si2–F6"], "free_energy_at_25_C_kJ_per_mol": {"ωB97M-V": 21.0, "PBE0-D3(BJ)": 21.4, "r²SCAN-D4": 16.1, "LC-ωPBE-D3(BJ)": 19.5, "CCSD(T)": 27.3, "ωB97M-V in C-PCM": 33.4}, "energy_without_thermal_terms_by_ωB97M-V_kJ_per_mol": -50.6, "centre": "Si2", "centre's_charge": 1.76, "centre's_neighbours": [{"atoms": "Si2–N5", "group": "NH₂, which leaves", "length_ang": 1.736, "bond_order": 0.77, "charge": -1.02, "hydrogen_bonds_accepted": 1}, {"atoms": "Si2–N1", "group": "NH₂", "length_ang": 1.692, "bond_order": 0.88, "charge": -1.03, "hydrogen_bonds_accepted": 0, "angle_from_the_leaving_atom": 103}, {"atoms": "Si2–N3", "group": "NH₃", "length_ang": 1.862, "bond_order": 0.52, "charge": -0.78, "hydrogen_bonds_accepted": 0, "angle_from_the_leaving_atom": 104}, {"atoms": "Si2–N4", "group": "NH₂", "length_ang": 1.715, "bond_order": 0.81, "charge": -1.01, "hydrogen_bonds_accepted": 1, "angle_from_the_leaving_atom": 102}, {"atoms": "Si2–F6", "group": "F", "length_ang": 2.415, "bond_order": 0.14, "charge": -0.74, "hydrogen_bonds_accepted": 1, "angle_from_the_leaving_atom": 177}]}, {"point": "intermediate 2", "what": "an adduct", "molecules": "SiH₉N₄F + 4 H₂O", "free_energy_at_25_C_kJ_per_mol": {"ωB97M-V": -45.4, "PBE0-D3(BJ)": -45.6, "r²SCAN-D4": -52.6, "LC-ωPBE-D3(BJ)": -44.2, "CCSD(T)": -45.8, "ωB97M-V in C-PCM": -35.9}, "energy_without_thermal_terms_by_ωB97M-V_kJ_per_mol": -124.0, "note": "It's the same molecule as intermediate 1, but for its conformer and any protons away from the centre, with a like group named as the one that leaves. So no saddle need be crossed between them.", "centre": "Si2", "centre's_charge": 1.76, "centre's_neighbours": [{"atoms": "Si2–N5", "group": "NH₂, which leaves", "length_ang": 1.766, "bond_order": 0.72, "charge": -1.0, "hydrogen_bonds_accepted": 1}, {"atoms": "Si2–N1", "group": "NH₃", "length_ang": 2.001, "bond_order": 0.42, "charge": -0.78, "hydrogen_bonds_accepted": 0, "angle_from_the_leaving_atom": 89}, {"atoms": "Si2–N3", "group": "NH₂", "length_ang": 1.725, "bond_order": 0.81, "charge": -1.05, "hydrogen_bonds_accepted": 0, "angle_from_the_leaving_atom": 121}, {"atoms": "Si2–N4", "group": "NH₂", "length_ang": 1.76, "bond_order": 0.72, "charge": -1.01, "hydrogen_bonds_accepted": 1, "angle_from_the_leaving_atom": 116}, {"atoms": "Si2–F6", "group": "F", "length_ang": 1.74, "bond_order": 0.46, "charge": -0.63, "hydrogen_bonds_accepted": 1, "angle_from_the_leaving_atom": 90}]}, "intermediate 1", "saddle 2", "the products' complex"], "barrier_at_25_C_kJ_per_mol": {"ωB97M-V": 23.5, "PBE0-D3(BJ)": 32.9, "r²SCAN-D4": 27.4, "LC-ωPBE-D3(BJ)": 27.6, "CCSD(T)": 27.3, "ωB97M-V in C-PCM": 33.4}}, "net_reaction": {"about": "That bond's reaction with the neutral reagent, between separate molecules in the continuum with no explicit water, each at 1 mol/L but for water, which is pure. Against eight measured equilibria, ωB97M-V's net reactions are 28 kJ/mol (109%) too favourable for the four in which HF replaces a borate's OH, and 6 (47%) off on average for the rest. Against the NBS tables (Wagman et al., J. Phys. Chem. Ref. Data 11, Suppl. 2, 1982), ωB97M-V in SMD hydrates a lone HF 14 kJ/mol (43%) too weakly, and a water 4 kJ/mol (16%) too strongly, which by itself makes the side with HF too high.", "smiles": "F + N[Si](N)(N)N >> N + N[Si](N)(N)F", "free_energy_at_25_C_kJ_per_mol": {"ωB97M-V": -97.4, "PBE0-D3(BJ)": -93.3, "r²SCAN-D4": -100.8, "LC-ωPBE-D3(BJ)": -94.6, "CCSD(T)": -95.3, "ωB97M-V in C-PCM": -98.0}, "energy_without_thermal_terms_by_ωB97M-V_kJ_per_mol": -91.0}, "other_saddles_or_held_points": {"about": "These are the structures' own B3LYP-D4 energies, with no thermal terms, above the reactants' complex. None is on the paths above.", "list": [{"between": ["an adduct", "an adduct"], "is_a_saddle": true, "energy_kJ_per_mol": -8.3, "changing_bonds_ang": ["N–H 1.32", "O–H 1.20"]}, {"between": ["an adduct", "an adduct"], "is_a_saddle": true, "energy_kJ_per_mol": -4.5, "changing_bonds_ang": ["O–H 1.24", "O–H 1.19"]}, {"between": ["the products' complex", "an adduct"], "is_a_saddle": true, "energy_kJ_per_mol": 6.3, "changing_bonds_ang": ["Si–N 2.67"]}, {"between": ["an adduct", "an adduct"], "is_a_saddle": true, "energy_kJ_per_mol": 16.3, "changing_bonds_ang": ["Si–F 2.46"]}, {"between": ["an adduct", "an adduct"], "is_a_saddle": true, "energy_kJ_per_mol": 31.5, "changing_bonds_ang": ["N–H 1.35", "O–H 1.10", "O–H 1.36", "O–H 1.18"]}, {"between": ["the reactants' complex", "an adduct"], "is_a_saddle": true, "energy_kJ_per_mol": 57.3, "changing_bonds_ang": ["Si–O 2.32", "F–H 1.48", "O–H 1.03"]}]}, "starts_in_the_search": 8515, "series": ["Si–NH₂, with NH₂ or OH on the centre, in which what changes is the number of OH groups on the centre", "Si–NH₂, with NH₂ or F on the centre, in which what changes is the number of F groups on the centre", "Si–NH₂, with NH₂ or NHSiH₃ on the centre, in which what changes is the number of NHSiH₃ groups on the centre", "Si(NH₂)₃ bound to N, in which what changes is the group that leaves", "Si(NH₂)₃–NH₂ with each etchant"], "structures_ang": {"the separate cluster": ["N -1.198 -1.166 0.421", "Si 0.000 -0.001 -0.001", "N 0.064 1.573 0.702", "N -0.334 0.322 -1.661", "N 1.466 -0.730 0.536", "H -1.166 -1.616 1.333", "H -2.162 -1.032 0.125", "H -0.646 2.262 0.464", "H 0.356 1.682 1.670", "H -0.529 -0.448 -2.296", "H 0.169 1.063 -2.143", "H 2.333 -0.197 0.517", "H 1.647 -1.711 0.332"], "the reactants' complex": ["N -0.804 0.354 1.344", "Si -1.322 0.676 -0.254", "N -1.571 2.340 -0.409", "N -2.598 -0.312 -0.827", "N 0.073 0.103 -1.285", "F 0.924 -2.260 -0.502", "O -1.589 -3.045 -0.215", "O 2.782 -1.711 1.188", "O 2.331 1.831 -0.838", "O 2.026 0.890 1.699", "H -0.685 -0.621 1.621", "H -1.274 0.864 2.092", "H -2.165 2.723 -1.140", "H -0.907 3.028 -0.058", "H -2.765 -0.364 -1.834", "H 2.299 1.579 0.123", "H 0.431 -0.861 -0.994", "H -0.173 0.041 -2.280", "H -3.495 -0.250 -0.343", "H -0.626 -2.828 -0.300", "H 0.884 0.758 -1.220", "H 2.054 -1.972 0.549", "H 2.682 -2.306 1.947", "H -2.029 -2.192 -0.418", "H 2.119 2.776 -0.859", "H 1.047 0.796 1.634", "H 2.351 -0.037 1.582"], "saddle 1": ["N -0.635 -1.810 -2.040", "Si -0.693 -0.361 -1.092", "N -1.370 0.740 -2.197", "N -1.331 -1.001 0.385", "N 1.107 0.049 -0.835", "F -0.721 1.541 0.189", "O 2.065 -0.344 1.874", "O 1.041 3.134 -0.874", "O 0.501 -2.632 1.755", "O 0.217 1.587 2.605", "H -0.329 -2.679 -1.608", "H -0.313 -1.770 -3.004", "H -1.630 1.683 -1.929", "H -1.890 0.395 -2.999", "H -1.624 -0.320 1.083", "H -0.179 -2.079 1.277", "H 1.700 -0.517 -1.451", "H 1.307 1.039 -1.039", "H -2.072 -1.690 0.249", "H 1.442 0.324 2.246", "H 1.446 -0.113 0.140", "H 0.285 2.643 -0.457", "H 0.695 3.457 -1.719", "H 1.588 -1.201 1.964", "H 0.065 -2.917 2.573", "H -0.200 1.578 1.698", "H -0.471 1.265 3.207"], "intermediate 1": ["N -1.535 1.180 -0.084", "Si -0.606 -0.061 -0.906", "N -1.366 -1.367 -1.798", "N 1.140 -0.086 -0.704", "N -0.755 -1.177 0.760", "F -0.447 0.903 -2.317", "O 0.497 0.212 3.058", "O 2.339 2.246 0.253", "O 0.039 2.587 1.770", "O 0.662 -3.172 -2.559", "H -1.942 1.884 -0.698", "H -2.249 0.880 0.579", "H -2.011 -1.986 -1.310", "H -1.779 -1.103 -2.692", "H 1.551 -0.824 -0.134", "H 1.651 -0.046 -1.585", "H -1.727 -1.371 1.020", "H -0.305 -2.091 0.647", "H -0.316 -0.728 1.585", "H 0.324 1.118 2.694", "H -0.018 0.166 3.877", "H 3.113 1.961 0.763", "H 1.912 1.397 -0.066", "H -0.539 2.138 1.092", "H 0.913 2.622 1.318", "H -0.040 -2.518 -2.287", "H 1.494 -2.763 -2.278"], "saddle 2": ["N 1.637 -0.559 1.146", "Si 0.808 -0.239 -0.333", "N 1.185 -0.879 -1.887", "N -0.892 -0.020 -0.116", "N 0.122 -2.833 0.026", "F 1.371 1.296 -0.569", "O 0.288 0.915 3.156", "O -1.011 -0.266 -3.628", "O -1.575 2.655 -0.523", "O -0.342 3.361 1.919", "H 1.691 -1.524 1.465", "H 2.554 -0.121 1.237", "H 1.255 -1.889 -1.990", "H -1.427 0.516 -3.235", "H -1.358 1.684 -0.422", "H -1.233 -0.165 0.835", "H 1.962 -0.430 -2.372", "H -0.347 -2.928 0.930", "H -0.792 3.144 1.073", "H -0.506 0.418 3.403", "H 0.743 0.351 2.475", "H 0.855 -3.547 0.002", "H -0.252 -0.468 -3.024", "H -2.541 2.702 -0.469", "H -0.565 -3.100 -0.682", "H -1.483 -0.563 -0.747", "H -0.148 2.490 2.332"], "the products' complex": ["N -0.070 0.846 2.294", "Si 0.114 0.295 0.645", "N -1.559 -0.808 0.904", "N 0.957 -1.203 0.294", "N 0.485 2.889 -2.188", "F 1.542 1.211 0.426", "O 1.104 -1.133 3.945", "O -0.715 1.037 -0.595", "O 0.631 -2.036 -2.364", "O -1.756 -0.567 -2.596", "H 0.448 1.688 2.542", "H -1.003 0.899 2.702", "H -2.379 -0.214 1.060", "H -1.509 -1.457 1.696", "H 0.631 -2.056 0.747", "H 1.970 -1.155 0.390", "H -1.768 -1.368 0.072", "H -0.219 1.730 -1.139", "H -1.479 0.061 -1.889", "H 0.705 -0.440 3.350", "H 1.559 -1.736 3.338", "H -0.156 3.253 -2.897", "H 0.846 3.697 -1.676", "H 0.563 -3.001 -2.316", "H 1.279 2.485 -2.691", "H 0.763 -1.740 -1.417", "H -0.987 -1.177 -2.637"], "saddle 3": ["N 0.485 0.255 -1.440", "Si -0.275 1.139 -0.213", "N -1.585 2.205 -0.997", "N -0.836 0.523 1.287", "N 0.956 2.259 0.280", "F -2.071 -0.311 -0.925", "O 1.120 -1.484 2.012", "O 2.988 0.570 1.490", "O -1.615 -2.790 -0.687", "O 1.016 -3.197 -0.183", "H 1.499 0.192 -1.459", "H 0.028 -0.538 -1.877", "H -1.239 2.730 -1.809", "H -1.990 2.888 -0.346", "H -0.716 1.112 2.111", "H -1.743 0.062 1.295", "H 0.732 2.905 1.037", "H 1.442 2.773 -0.454", "H -2.335 1.571 -1.311", "H 0.397 -0.850 1.788", "H 1.131 -2.111 1.252", "H 2.435 -0.212 1.710", "H 2.343 1.191 1.073", "H -1.946 -3.217 -1.490", "H 1.526 -2.805 -0.908", "H 0.065 -3.055 -0.433", "H -1.812 -1.805 -0.802"], "intermediate 2": ["N 0.827 1.924 -0.404", "Si -0.125 0.393 -1.272", "N -0.207 1.301 -2.735", "N 1.246 -0.627 -0.851", "N -1.394 0.526 -0.051", "F -0.959 -0.950 -1.999", "O 1.324 1.379 2.468", "O -1.460 -1.505 1.813", "O -1.638 -3.164 -0.458", "O 1.303 -1.283 1.866", "H 1.729 2.123 -0.849", "H 1.024 1.764 0.601", "H -0.512 0.867 -3.601", "H 0.295 2.168 -2.902", "H 1.287 -1.511 -1.357", "H 2.170 -0.198 -0.894", "H -2.321 0.306 -0.417", "H -1.467 1.409 0.454", "H 0.285 2.791 -0.461", "H 2.205 1.639 2.776", "H 1.375 0.397 2.337", "H -2.148 -1.307 2.465", "H -1.437 -0.716 1.183", "H -1.647 -2.717 0.416", "H -1.404 -2.440 -1.071", "H 1.288 -1.095 0.883", "H 0.360 -1.473 2.060"]}, "run_times": ["search by a learned potential (OrbMol-v2) plus a model of solvation (27 atoms): 695 s on 32 vCPUs (Intel Xeon).", "convergence of saddles, with the descents to their ends, by B3LYP-D4 in C-PCM water, in PySCF, 9 runs (27 atoms): 343 to 1,122 s each on 8 vCPUs (AMD EPYC, Intel Xeon).", "relaxation of the lowest candidates by B3LYP-D4 in C-PCM water, in PySCF, 4 runs (27 atoms): 312 to 365 s each on 8 vCPUs (AMD EPYC, Intel Xeon).", "vibrations by B3LYP-D4 in C-PCM water, in PySCF, 7 runs (27 atoms): 566 to 867 s each on 16 vCPUs (AMD EPYC, Intel Xeon).", "def2-TZVPD single points in PySCF, in four functionals in SMD water, and in ωB97M-V also in C-PCM and a vacuum, 15 runs (2 to 27 atoms): 11 to 846 s each on 4 vCPUs (AMD EPYC, Intel Xeon).", "search by a learned potential (OrbMol-v2) plus a model of solvation, 3 runs (11 to 14 atoms): 122 to 386 s each on 16 vCPUs (AMD EPYC).", "relaxation of the lowest candidates by B3LYP-D4 in C-PCM water, in PySCF, 5 runs (2 to 14 atoms): 12 to 144 s each on 4 vCPUs (AMD EPYC, Intel Xeon).", "vibrations by B3LYP-D4 in C-PCM water, in PySCF, 5 runs (2 to 14 atoms): 7 to 233 s each on 4 vCPUs (AMD EPYC).", "search by a learned potential (OrbMol-v2) plus a model of solvation, 2 runs (2 to 4 atoms): 11 to 14 s each on 4 vCPUs (AMD EPYC)."]}